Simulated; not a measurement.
{"series": "A molecule breaks one of a surface atom's bonds (the proton's relay: H₂O; the surface: Si(111), with one OH on each top Si atom; the site: 1; the bond: to *Si (a back bond); the atom's end groups: (OH); the atom's bonds to the solid: 3)", "what_changes": "the etchant", "about": "These values are gathered from the members' own records, and the series may have further members that aren't given here. A pair of members is compared in the methods that have both. The methods disagree on it if two put it in opposite orders, each by more than any stated margin, and it's otherwise too close to tell if one is within that margin. Signs are counted likewise. A percentage is null where the mean size is within the margin. Agreement between methods doesn't show that they're right.", "quantities": [{"quantity": "the adsorption energy, in eV", "methods_and_checks": ["Plane-wave PAW DFT on slabs in VASP 6.6.1, with no zero-point terms. A learned potential proposed the structures, r²SCAN+rVV10 converged them, and any other method is a single point on those. Where 17 saddles from the same search were set against experiments, mostly for small molecules on silicon and metals, r²SCAN+rVV10's energy from the gas was off by 0.38 eV on average (70% of their mean size), and too low in 16. Against seven measured activation energies of eliminations from silanes, halodisilanes and germanes in the gas, r²SCAN+rVV10 with zero-point terms was off by 0.18 eV on average (8%), and missed our mark on the changes between like reactions (0.28 eV off, or about 100% of their mean size). On those molecules ωB97M-V (7%) and CCSD(T) (5%) met our marks. The highest step of one atom's removal didn't predict the measured activation energies of eight whole etches of Si and SiO₂, and missed our mark. Three of those, all by halogens or their atoms, had a stage for which no path to a stable product was found, and the other five were off by 0.8 eV on average (about 80%). These checks, and any counts of repeated searches, are from calculations in our DFT code, another code. The quickest 26 of 28 steps that were searched afresh in both codes had the same sort of outcome, though in one a search found only a part of the path. Their r²SCAN+rVV10 barriers and other energies differed by a mean 0.018 eV (under 2%), and by at most 0.05 eV but for two reaction energies (0.13 and 0.28 eV), whose searches probably found different products. The other 2 weren't compared. RPBE has no dispersion term, so can put a state that dispersion binds, as it does a large adsorbed molecule, far too high. The methods' agreement is therefore also counted without it. A value “on a cluster” is a hybrid's on the slab, corrected to the named method on a cluster that is cut from it, and so isn't independent of that hybrid's."], "members": [{"member": "HF", "note": "Its own record lists a doubt.", "r²SCAN+rVV10": -1.79, "CCSD(T) on a cluster": -1.46, "HSE06-D3(BJ)": -1.64, "rev-vdW-DF2": -1.71, "RPBE": -0.82, "ωB97M-V on a cluster": -1.51}, {"member": "H₂O", "note": "Its own record lists a doubt. Its path starts with one bond already parted, for which no saddle was located.", "r²SCAN+rVV10": -1.76, "CCSD(T) on a cluster": -1.59, "HSE06-D3(BJ)": -1.64, "rev-vdW-DF2": -1.69, "RPBE": -0.78, "ωB97M-V on a cluster": -1.61}], "agreement": {"margin": 0.03, "all methods but CCSD(T) on a cluster and RPBE and ωB97M-V on a cluster": {"on_each_member's_sign": {"agree": 2, "disagree": 0}, "on_each_pair's_order": {"agree": 0, "disagree": 0, "too_close_to_tell": 1}}, "all methods": {"on_each_member's_sign": {"agree": 2, "disagree": 0}, "on_each_pair's_order": {"agree": 0, "disagree": 1}}, "HSE06-D3(BJ) against r²SCAN+rVV10": {"on_each_member's_sign": {"agree": 2, "disagree": 0}, "on_each_pair's_order": {"agree": 0, "disagree": 0, "too_close_to_tell": 1}, "mean_difference": 0.135, "mean_absolute_difference_as_percent_of_the_mean_size": 7.6, "mean_absolute_difference_in_changes_between_members_as_percent_of_their_mean_size": 100.0}, "rev-vdW-DF2 against r²SCAN+rVV10": {"on_each_member's_sign": {"agree": 2, "disagree": 0}, "on_each_pair's_order": {"agree": 0, "disagree": 0, "too_close_to_tell": 1}, "mean_difference": 0.075, "mean_absolute_difference_as_percent_of_the_mean_size": 4.2, "mean_absolute_difference_in_changes_between_members_as_percent_of_their_mean_size": 33.3}, "CCSD(T) on a cluster against r²SCAN+rVV10": {"on_each_member's_sign": {"agree": 2, "disagree": 0}, "on_each_pair's_order": {"agree": 0, "disagree": 0, "too_close_to_tell": 1}, "mean_difference": 0.25, "mean_absolute_difference_as_percent_of_the_mean_size": 14.1, "mean_absolute_difference_in_changes_between_members_as_percent_of_their_mean_size": 533.3}, "RPBE against r²SCAN+rVV10": {"on_each_member's_sign": {"agree": 2, "disagree": 0}, "on_each_pair's_order": {"agree": 0, "disagree": 0, "too_close_to_tell": 1}, "mean_difference": 0.975, "mean_absolute_difference_as_percent_of_the_mean_size": 54.9, "mean_absolute_difference_in_changes_between_members_as_percent_of_their_mean_size": 33.3}, "ωB97M-V on a cluster against r²SCAN+rVV10": {"on_each_member's_sign": {"agree": 2, "disagree": 0}, "on_each_pair's_order": {"agree": 0, "disagree": 0, "too_close_to_tell": 1}, "mean_difference": 0.215, "mean_absolute_difference_as_percent_of_the_mean_size": 12.1, "mean_absolute_difference_in_changes_between_members_as_percent_of_their_mean_size": 433.3}}}, {"quantity": "the reaction energy, in eV", "methods_and_checks": ["Plane-wave PAW DFT on slabs in VASP 6.6.1, with no zero-point terms. A learned potential proposed the structures, r²SCAN+rVV10 converged them, and any other method is a single point on those. Where 17 saddles from the same search were set against experiments, mostly for small molecules on silicon and metals, r²SCAN+rVV10's energy from the gas was off by 0.38 eV on average (70% of their mean size), and too low in 16. Against seven measured activation energies of eliminations from silanes, halodisilanes and germanes in the gas, r²SCAN+rVV10 with zero-point terms was off by 0.18 eV on average (8%), and missed our mark on the changes between like reactions (0.28 eV off, or about 100% of their mean size). On those molecules ωB97M-V (7%) and CCSD(T) (5%) met our marks. The highest step of one atom's removal didn't predict the measured activation energies of eight whole etches of Si and SiO₂, and missed our mark. Three of those, all by halogens or their atoms, had a stage for which no path to a stable product was found, and the other five were off by 0.8 eV on average (about 80%). These checks, and any counts of repeated searches, are from calculations in our DFT code, another code. The quickest 26 of 28 steps that were searched afresh in both codes had the same sort of outcome, though in one a search found only a part of the path. Their r²SCAN+rVV10 barriers and other energies differed by a mean 0.018 eV (under 2%), and by at most 0.05 eV but for two reaction energies (0.13 and 0.28 eV), whose searches probably found different products. The other 2 weren't compared. RPBE has no dispersion term, so can put a state that dispersion binds, as it does a large adsorbed molecule, far too high. The methods' agreement is therefore also counted without it. A value “on a cluster” is a hybrid's on the slab, corrected to the named method on a cluster that is cut from it, and so isn't independent of that hybrid's."], "members": [{"member": "HF", "note": "Its own record lists a doubt.", "r²SCAN+rVV10": -0.85, "CCSD(T) on a cluster": -0.73, "HSE06-D3(BJ)": -0.6, "rev-vdW-DF2": -0.71, "RPBE": -0.11, "ωB97M-V on a cluster": -0.84}, {"member": "H₂O", "note": "Its own record lists a doubt. It's to the lowest product found, which is at another bond or site than the path. The path's own is -0.36 eV in r²SCAN+rVV10.", "r²SCAN+rVV10": -0.53, "HSE06-D3(BJ)": -0.33, "rev-vdW-DF2": -0.45, "RPBE": 0.33}], "agreement": {"margin": 0.03, "all methods but CCSD(T) on a cluster and RPBE and ωB97M-V on a cluster": {"on_each_member's_sign": {"agree": 2, "disagree": 0}, "on_each_pair's_order": {"agree": 1, "disagree": 0}}, "all methods": {"on_each_member's_sign": {"agree": 1, "disagree": 1}, "on_each_pair's_order": {"agree": 1, "disagree": 0}}, "HSE06-D3(BJ) against r²SCAN+rVV10": {"on_each_member's_sign": {"agree": 2, "disagree": 0}, "on_each_pair's_order": {"agree": 1, "disagree": 0}, "mean_difference": 0.225, "mean_absolute_difference_as_percent_of_the_mean_size": 32.6, "mean_absolute_difference_in_changes_between_members_as_percent_of_their_mean_size": 15.6}, "rev-vdW-DF2 against r²SCAN+rVV10": {"on_each_member's_sign": {"agree": 2, "disagree": 0}, "on_each_pair's_order": {"agree": 1, "disagree": 0}, "mean_difference": 0.11, "mean_absolute_difference_as_percent_of_the_mean_size": 15.9, "mean_absolute_difference_in_changes_between_members_as_percent_of_their_mean_size": 18.8}, "RPBE against r²SCAN+rVV10": {"on_each_member's_sign": {"agree": 1, "disagree": 1}, "on_each_pair's_order": {"agree": 1, "disagree": 0}, "mean_difference": 0.8, "mean_absolute_difference_as_percent_of_the_mean_size": 115.9, "mean_absolute_difference_in_changes_between_members_as_percent_of_their_mean_size": 37.5}}}]}